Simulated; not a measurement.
{"formula": "Cu2CoSeO6", "space_group": "P-1", "property": "band gap", "method": {"name": "HSE06, without phonons or spin–orbit coupling", "program": "dft", "known_error": "In our tests on 44 magnetic insulators of 3d metals, HSE06 missed the measured gap, mostly an edge of absorption, by 0.7 eV on average, and was usually too wide."}, "notes": ["Whether the gap is direct is judged in the zone of the magnetic cell, which is twice as large as the crystal's primitive cell and folds its bands.", "HSE06 can hold up moments and open a false gap in a compound that is really a metal, as many with one d electron or a mixed valence are.", "The remaining notes are on the crystal's structure and ground state.", "r²SCAN binds monovalent Cu in oxides too weakly against divalent Cu and the metal, by about 0.1 eV for each Cu atom in our test against measurement. So it makes Cu₂O unstable against CuO and Cu, though the real one is stable.", "r²SCAN+U can choose the wrong magnetic order, or give one to a crystal that really has none.", "With a U, an order of the d orbitals can distort a crystal far more than it really does."], "values": {"band_gap_eV": 1.97, "gap_type": "indirect", "least_direct_gap_eV": 2.05, "sizes_of_the_largest_moments_within_atomic_spheres_μB": {"Co": 2.57, "Cu": 0.74}}, "structure": {"cell": {"a": 5.3, "b": 5.654, "c": 6.905, "alpha": 84.69, "beta": 85.42, "gamma": 87.74}, "sites": [["Cu", "2i", 0.221, 0.1475, 0.2521], ["Cu", "2i", 0.2606, 0.6333, 0.935], ["Co", "2i", 0.2514, 0.6167, 0.4236], ["Se", "2i", 0.2415, 0.2133, 0.7531], ["O", "2i", 0.0652, 0.6362, 0.1806], ["O", "2i", 0.1171, 0.2534, 0.5046], ["O", "2i", 0.1238, 0.9292, 0.8137], ["O", "2i", 0.3418, 0.2703, 0.9957], ["O", "2i", 0.383, 0.5178, 0.6867], ["O", "2i", 0.4581, 0.8981, 0.3298]], "relaxed_in": "r²SCAN+U (U = 2.3 eV on Co)", "starting_structure": "a calculated one from the Alexandria database"}, "ground_state": {"method": "r²SCAN+U", "program": "dft", "energy_above_hull_meV_per_atom": 140, "band_gap_eV": 0.49, "magnetic_order": "antiferromagnetic"}, "notes_on_the_results": {"notes": ["The remaining notes are on the crystal's structure and ground state.", "The crystal's relaxation began in space group C2/c with 20 atoms in the primitive cell, and didn't keep that symmetry."]}, "run_times": {"this_property": ["HSE06 single point with band energies (40 atoms, 18 k-points, bands at 9 k-points, spin-polarised): 97 s on 32 vCPUs (AMD EPYC)."]}}